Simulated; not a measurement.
{"formula": "RhCu5Au6", "space_group": "Immm", "property": "orbital make-up of the electronic states", "method": {"name": "r²SCAN, with Löwdin's projections of the states", "program": "our DFT code", "known_error": "In our tests on 61 crystals, our DFT code and VASP agreed within 0.05 eV on a centre and 1 point on a share nine times in ten, but another choice of orbitals often changes a share by 10 to 60% of itself, and typically moves a centre by 0.1 eV, or by 0.3 for an early metal's d and 0.7 for a metal's p."}, "notes": ["Our DFT code projects the states on free atoms' orbitals, made orthogonal by Löwdin's method, and our own script averages over energy, so counts and shares are approximate.", "A shell's centre is the mean energy of the middle 80% of its filled states, over all its element's atoms, and its marks are the means around their 10% and 90% points. Its count includes its share of the bonds, so a formally empty shell has one too.", "Energies are from the Fermi level, and states are counted down to −12 eV. A shell may have gaps between its marks, so its centre is a mean and needn't be a level. Weight in a distant band can pull a mark far out, and the centre too.", "Densities of states are of both spins, and are converged to about 5%, except beside narrow peaks and in dips. Those at the Fermi level are averaged over about 0.1 eV, so beside a steep edge they take in its tail.", "These states are calculated without spin–orbit coupling, which would split Au 5d."], "caution": "Some of these results are doubtful; see the notes after them.", "values": {"filled_shells": {"Rh 4d": {"electrons_per_atom": 8.6, "centre_eV": -1.66, "lower_mark_eV": -5.1, "upper_mark_eV": -0.5}, "Cu 3d": {"electrons_per_atom": 9.8, "centre_eV": -2.45, "lower_mark_eV": -4.4, "upper_mark_eV": -1.6}, "Au 5d": {"electrons_per_atom": 9.7, "centre_eV": -4.71, "lower_mark_eV": -6.4, "upper_mark_eV": -2.1}}, "states_at_the_fermi_level_per_eV_per_atom": 0.39, "mean_states_per_eV_per_atom_in_ranges_from_the_fermi_level": {"−1.5 to 0 eV": 0.69, "−0.3 to 0 eV": 0.39, "0 to 0.3 eV": 0.35, "0 to 1.5 eV": 0.29}, "shares_at_the_fermi_level_percent": {"Rh 4d": 28, "Au 5d": 15, "Cu 3d": 13, "the rest": 44}, "states_at_the_fermi_level_per_eV_per_atom_of_its_element": {"Rh 4d": 1.32, "Cu 3d": 0.12, "Au 5d": 0.12}}, "structure": {"cell": {"a": 4.086, "b": 7.18, "c": 12.056}, "sites": [["Rh", "2a", 0, 0, 0], ["Cu", "2d", 0.5, 0, 0.5], ["Cu", "4i", 0, 0, 0.3284], ["Cu", "4j", 0.5, 0, 0.1585], ["Au", "4h", 0, 0.2363, 0.5], ["Au", "8l", 0, 0.2594, 0.1686]], "relaxed_in": "r²SCAN", "starting_structure": "a calculated one from the Alexandria database"}, "ground_state": {"method": "r²SCAN", "program": "our DFT code", "energy_above_hull_meV_per_atom": 37, "magnetic_order": "none"}, "notes_on_the_results": {"notes": ["Within 1.5 eV of the Fermi level the density of states, per eV and atom and averaged over about 0.1 eV, is highest (1.20) at −0.80 eV. Within 1.5 eV of the Fermi level it is lowest (0.26) at the upper end of that range.", "The rest of the states lies in shells that aren't named, such as most elements' outer s, or in no orbital, as between the atoms. At the Fermi level it is so large that the named shells are a poor description. Most metals' empty p shells aren't projected on, so their neighbours' counts and shares take in part of that weight."]}, "run_times": {"this_property": ["Our DFT code, r²SCAN single point with density of states (12 atoms, 9×9×9 k-mesh, 17×17×17 k-mesh for the density of states): 54 s on 16 vCPUs (AMD EPYC)."]}}